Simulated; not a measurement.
{"formula": "TeO2", "space_group": "C2/c", "property": "lattice thermal conductivity", "of": {"temperature_K": 600}, "method": {"name": "the phonons' Boltzmann equation with three-phonon, four-phonon and isotope scattering, and wave-like tunnelling between branches, on forces from r²SCAN+rVV10", "program": "The DFT code, phono3py 4.13 and FourPhonon 1.3, with our own scripts for the force constants", "known_error": "In our test of r²SCAN+rVV10 near 300 K on 14 crystals of layers or chains, and none of molecules, it was typically a factor of 1.4 from the measured value, and mostly too high."}, "notes": ["The conductivity is a mean over directions, for the perfect lattice as it is at 0 K, whether or not that survives to this temperature.", "The force constants were fitted to the forces in 244 randomly displaced supercells, with Born charges found by perturbation theory with r²SCAN.", "Across weak bonds the value is the least sure: in three layered crystals, other random supercells moved it by 11 to 24%, and the ratio of the best direction to the worst by up to 37%.", "The strongest bonds set the cubic forces' share, which says little of a loosely held atom.", "The carriers' medians are weighted by the heat that each mode carries, and that of the free path needn't be the product of the other two. These medians follow whichever modes still carry the heat, so more scattering can raise them.", "The carriers' speed along a direction is only its part that way, and the figures that name no direction are of the mean.", "Branches are counted from the lowest at each wavevector.", "The phonons' mesh has 2,178 wavevectors, and a listed mode's share of the heat is that of all its equivalent wavevectors together. The modes nearest Γ also stand for the longer waves that the mesh misses, so their shares, and those of the lowest frequencies, depend on the mesh. The four-phonon rates are sampled at random, so the lifetime and share of a mode that is scattered mostly that way can be far off.", "Tunnelling between branches is in the conductivity, and is left out of the shares of the heat and of the medians.", "The grains' walls are taken to scatter every phonon. The values by axis within one grain have the bulk crystal's tunnelling.", "Wavevectors q are in the reciprocal axes of the conventional cell.", "The values leave out spin–orbit coupling.", "The remaining notes are on the crystal's structure and ground state.", "The gap in r²SCAN+rVV10 is typically 20 to 30% too narrow, by our tests."], "caution": "Some of these results are doubtful; see the notes after them.", "values": {"conductivity_W_per_m_K": 3.1, "conductivity_by_axis_W_per_m_K": {"a": 2.5, "b": 1.3, "c": 5.4}, "isotopically_pure_conductivity_W_per_m_K": 3.1, "conductivity_in_100_nm_grains_W_per_m_K": 2.5, "conductivity_by_axis_within_one_100_nm_grain_W_per_m_K": {"a": 2.2, "b": 1.1, "c": 4.1}, "frequency_below_which_heat_is_carried_in_100_nm_grains_cm-1": {"50%": 64, "90%": 388}, "percent_of_heat_by_the_lowest_three_branches_in_100_nm_grains": 70, "lattice_thermal_diffusivity_mm2_per_s": 1.2, "isochoric_heat_capacity_MJ_per_m3_K": 2.5, "heat_carriers": {"median_free_path_nm": 10, "median_speed_km_per_s": 2.3, "median_lifetime_ps": 4.8, "percent_of_heat_capacity_that_carries_half_the_heat": 2.2}, "heat_carriers_along_the_best_direction": {"median_speed_km_per_s": 2.3, "median_lifetime_ps": 5.3, "percent_of_heat_capacity_that_carries_half_the_heat": 1.1}, "heat_carriers_along_the_worst_direction": {"median_speed_km_per_s": 1.2, "median_lifetime_ps": 4.9, "percent_of_heat_capacity_that_carries_half_the_heat": 1.1}, "frequency_below_which_heat_is_carried_cm-1": {"50%": 59, "90%": 333}, "percent_of_heat_by_frequency_cm-1": {"0 to 50": 43, "50 to 100": 33, "100 to 150": 3, "150 to 200": 4, "200 to 250": 2, "250 to 300": 4, "300 to 350": 2, "350 to 400": 2, "400 to 450": 2, "450 to 500": 1, "over 500": 4}, "percent_of_heat_by_branch": {"1": 17, "2": 25, "3": 34, "4": 2, "5": 2, "6": 2, "7 to 18": 17}, "modes_that_carry_the_most_heat": [{"branch": 3, "at": "q = (0, 0, 1/11)", "equivalent_wavevectors": 2, "frequency_cm-1": 32, "speed_km_per_s": 5.2, "lifetime_ps": 65, "percent_of_heat": 4.9}, {"branch": 3, "at": "q = (0, 1/11, 1/11)", "equivalent_wavevectors": 4, "frequency_cm-1": 33, "speed_km_per_s": 4.8, "lifetime_ps": 34, "percent_of_heat": 3.7}, {"branch": 3, "at": "q = (1/9, 0, −1/11)", "equivalent_wavevectors": 2, "frequency_cm-1": 33, "speed_km_per_s": 5.0, "lifetime_ps": 42, "percent_of_heat": 2.7}, {"branch": 3, "at": "q = (1/9, 1/11, −1/11)", "equivalent_wavevectors": 4, "frequency_cm-1": 35, "speed_km_per_s": 4.4, "lifetime_ps": 20, "percent_of_heat": 1.8}, {"branch": 3, "at": "q = (0, 1/11, 0)", "equivalent_wavevectors": 2, "frequency_cm-1": 15, "speed_km_per_s": 2.4, "lifetime_ps": 63, "percent_of_heat": 1.1}, {"branch": 3, "at": "q = (1/9, 0, 0)", "equivalent_wavevectors": 2, "frequency_cm-1": 21, "speed_km_per_s": 4.0, "lifetime_ps": 25, "percent_of_heat": 0.9}, {"branch": 3, "at": "q = (1/9, 1/11, 0)", "equivalent_wavevectors": 4, "frequency_cm-1": 26, "speed_km_per_s": 3.5, "lifetime_ps": 12, "percent_of_heat": 0.7}, {"branch": 2, "at": "q = (1/9, 0, 0)", "equivalent_wavevectors": 2, "frequency_cm-1": 12, "speed_km_per_s": 2.3, "lifetime_ps": 55, "percent_of_heat": 0.7}], "heat_capacity_weighted_anharmonic_linewidth_percent_of_frequency": 4.5, "cubic_forces_at_classical_thermal_displacements_percent_of_harmonic": 18, "four_phonon_percent_of_heat_carrying_phonons_scattering": 16, "tunnelling_percent_of_conductivity": 8}, "structure": {"cell": {"a": 7.236, "b": 4.925, "c": 5.256, "beta": 101}, "sites": [["Te", "4e", 0, 0.1785, 0.25], ["O", "8f", 0.1559, 0.0791, 0.6155]], "relaxed_in": "r²SCAN+rVV10", "starting_structure": "a calculated one from the Alexandria database"}, "ground_state": {"method": "r²SCAN+rVV10", "program": "dft", "energy_above_hull_meV_per_atom": 11, "magnetic_order": "none"}, "notes_on_the_results": {"notes": ["The conductivity would be 20% higher without four-phonon scattering, and 2% lower in the relaxation-time approximation.", "Our own correction for the longest sound waves, which phono3py's mesh samples poorly, gives 8% of the conductivity.", "Tunnelling isn't calculated again for the mean values without four-phonon scattering, with one isotope of each element and in grains, but is held at 0.25 W/(m K).", "By the fitted force constants, the lowest optical mode at Γ is 116 cm⁻¹, moving the atoms mostly along a, with 98% of its kinetic energy on Te; and the lowest mode of the waves that double the cell, at q = (1/2, 1/2, 1/2), is 44 cm⁻¹, with 82% of its kinetic energy on Te and 18% on O.", "At 600 K its phonons are strongly damped. Heat then also shifts their frequencies, which is left out, and can change the value by a third or more.", "A separate calculation of its harmonic spectrum, by frozen waves, found no imaginary mode at its own wavevectors.", "The remaining notes are on the crystal's structure and ground state.", "The crystal lies 11 meV per atom above another structure of this formula, a measured one (COD 1530871) in space group P4_32_12, whose strongest bonds, judged by their lengths, form a three-dimensional network."]}, "run_times": {"this_property": ["Drawing of randomly displaced supercells: 1 s on 4 vCPUs (Intel Xeon).", "r²SCAN+rVV10 single point, 246 runs: from 6 s (18 atoms, 9 k-points) to 18 s (30 atoms, 12 k-points) on 4 vCPUs (AMD EPYC), summing to 42 min.", "r²SCAN+rVV10 single point, 2 runs (30 atoms, 16 k-points): 8 to 10 s each on 16 vCPUs (AMD EPYC).", "r²SCAN DFPT permittivity and Born charges with their ground state (6 atoms, 128 k-points, further k-points of its own for the field's response): 8 s on 16 vCPUs (AMD EPYC).", "phono3py and FourPhonon, phonon Boltzmann transport with three-phonon scattering and randomly sampled four-phonon processes, after a fit of force constants to given forces (6 atoms, 2,178 three-phonon q-points): 8.0 min on 16 vCPUs (AMD EPYC).", "Together these used 5.1 vCPU-hours."]}}